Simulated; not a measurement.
{"formula": "MnAu5Al2", "space_group": "Pbam", "property": "magnetic ground state among collinear orders", "method": {"name": "r²SCAN", "program": "dft", "known_error": "On metals of V to Ni other than oxides and halides in our tests, it told rightly whether a magnet has a net moment or is an antiferromagnet in 82 of 96, made strong magnets' net moments 14% too large on average, and gave moments to 13 of 22 that have no magnetic order. Its competing phases and elements may have used any of our builds. Put on one zero, their energies agreed within 0.13 meV per atom in nine of ten, but about one magnetic run in fifty ended in another state."}, "notes": ["The moments are spins alone, and a site's is that within a sphere whose radius is about 0.4 of its atom's shortest bond.", "A label such as Au3 counts that element's sites, in the structure's order.", "The values with spin–orbit coupling rest on a further run, with no atom moved and the spins started along c. All the others leave it out.", "Plain r²SCAN's moments in the antiferromagnetic metals that we tested were about right where the measured ones are large, but 1 to 2 μB too high where those are about 2 μB or less. Plain r²SCAN also gives moments, small or large, to many metals that have no magnetic order."], "caution": "Some of these results are doubtful; see the notes after them.", "values": {"magnetic_order": "antiferromagnetic", "kind_of_order_is_decided_in_this_method": true, "net_moment_μB_per_formula_unit": 0.0, "site_moments_μB": {"Mn": [4.07, -4.07], "Au3": [0.03, -0.03]}, "with_spin_orbit": {"sizes_of_spin_moments_μB": {"Mn": 4.06}}, "without_it_on_the_same_k_points": {"sizes_of_spin_moments_μB": {"Mn": 4.07}}, "list_of_orders": [{"order": "the ground state's order (spins opposed in none of the Mn–Mn pairs at 4.30 Å, all at 5.59 Å and half at 6.19 Å)", "energy_meV_per_magnetic_atom": -70}, {"order": "spins opposed in all of the Mn–Mn pairs at 4.30 Å, all at 5.59 Å and half at 6.19 Å", "energy_meV_per_magnetic_atom": -50}, {"order": "spins opposed in none of the Mn–Mn pairs at 4.30 Å, none at 5.59 Å and all at 6.19 Å", "energy_meV_per_magnetic_atom": -1.4}, {"order": "spins opposed in all of the Mn–Mn pairs at 4.30 Å, none at 5.59 Å and all at 6.19 Å", "energy_meV_per_magnetic_atom": -0.9}, {"order": "parallel spins", "energy_meV_per_magnetic_atom": 0}]}, "structure": {"cell": {"a": 5.561, "b": 10.958, "c": 4.349}, "sites": [["Mn", "2a", 0, 0, 0], ["Au", "2c", 0, 0.5, 0], ["Au", "4g", 0.1347, 0.2351, 0], ["Au", "4h", 0.1894, 0.8888, 0.5], ["Al", "4h", 0.1805, 0.6292, 0.5]], "relaxed_in": "r²SCAN", "starting_structure": "a calculated one from the Alexandria database"}, "ground_state": {"method": "r²SCAN", "program": "dft", "energy_above_hull_meV_per_atom": 66}, "notes_on_the_results": {"notes": ["By their coarse meshes of k-points, the list's energies can be several meV off.", "Spins are parallel out to 4.35 Å, and opposed in all of the Mn–Mn pairs at 5.56 Å and in half at 6.14 Å. The spins form (100) layers 2.8 Å apart, two up and two down.", "This is the lowest state found from eight collinear starts. The list's distances and energies, per Mn, are from rougher runs with fewer k-points, on the structure relaxed from parallel spins. With the two compared states relaxed and with the full k-points, this state lies 68 meV per Mn below parallel spins. The list leaves out further states, from +12.6 up.", "In its magnetic order, a distortion shifts atoms by up to 0.02 Å, which is averaged out in the structure that is given."]}}